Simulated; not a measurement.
{"material": "amorphous Ta₃₉Nb₃₁Hf₁₈Ge₁₂ oxide", "family": "optical oxide films and glasses", "design": {"base": "Ta", "second": "Ge", "second_percent": 12, "third": "Nb", "third_percent": 31, "fourth": "Hf", "fourth_percent": 18}, "nominal_atomic_percent": {"Ge": 3.58, "Hf": 5.37, "Nb": 9.25, "O": 70.15, "Ta": 11.64}, "method": "One cell of this glass, which learned potentials quenched from the melt and DFT then relaxed. One cell's values scatter about the glass's. Springs kept the hot anions from pairing. So fast a quench leaves more disorder than a real glass has, and the composition may really crystallise or unmix. VASP then calculated the cells in r²SCAN+rVV10 at one k-point, without spin. A cell counts as relaxed if no force is over 0.15 eV/Å. A learned potential proposes how the ions follow a strain or a field, and directions in which it slides are pinned. That can leave one cell's modulus a fifth too high. The moduli are Voigt's averages, an upper bound. Neighbours are counted within 1.32 times the cation's usual distance to its three nearest anions, and their means are over the cations. The mean bond length averages each kind of bond's median. The formation energy is from the elements' crystals and molecules, whose runs had their own cutoff and k-meshes, with no correction. The electrons' responses are plain r²SCAN's. The spectrum is of independent electrons on a finer mesh, with the empty bands raised by HSE06's shift. Tauc's line is fitted where α is 30,000 to 200,000 per cm, and no gap is given where it ends well below the cells' lowest transitions. The index is at 633 nm, from ε∞ in a finite field, with that spectrum's dispersion.", "check_against_measurements": {"summary": "Against measurements on dense films and bulk glasses of oxides and oxynitrides, this method's mean error, and its root-mean-square error in a change, were: density 1% low and 5% (45 cases); Young's modulus 18% low and 21% (29 cases); index 1% high and 3% (34 cases); dielectric constant κ 3% low and 37% (76 cases); Tauc gap 13% low and 23% (31 cases, and 1 with no value). Over amorphous materials of all sorts, they were 1% high and 2% for 50 bond lengths, and 1% high and 13% for 53 coordination numbers. No formation energy or thermal conductivity was compared.", "properties": {"density": {"bar": "met", "least_change_taken_as_resolved": "12%"}, "Young's modulus": {"bar": "missed, with an error in a change of 21% (23% among films), against a bar of 11% and 64% for predicting no change", "least_change_taken_as_resolved": "26%"}, "refractive index": {"bar": "missed, with an error in a change of 4.1% among films, against a bar of 3.5% and 19% for predicting no change", "least_change_taken_as_resolved": "7%"}, "dielectric constant κ": {"bar": "missed, with an error in a change of 37% (45% among films), against a bar of 15% and 90% for predicting no change", "least_change_taken_as_resolved": "57%"}, "Tauc gap": {"bar": "missed, with an error in a change of 23%, against a bar of 9% and 39% for predicting no change", "least_change_taken_as_resolved": "26%"}, "mean bond length": {"bar": "missed, with an error in a change of 2.7% among films, against a bar of 2% and 22% for predicting no change", "least_change_taken_as_resolved": "4%"}, "mean coordination number": {"bar": "missed, with an error in a change of 13% (15% among films), against a bar of 10% and 69% for predicting no change", "least_change_taken_as_resolved": "17%"}}}, "atoms_in_the_cell": {"Ge": 3, "Hf": 5, "Nb": 9, "O": 71, "Ta": 13}, "density_g_per_cm3": 6.353, "mean_coordination": 5.5, "mean_bond_length_angstrom": 1.97, "formation_energy_ev_per_atom": -2.945, "static_dielectric_constant": 15.768, "refractive_index": 2.05, "tauc_gap_ev": 4.554, "electronic_dielectric_constant": 4.037, "hse06_gap_between_levels_at_gamma_ev": 4.48, "failures": ["It gave no elastic constants. They came out unstable, which this method's noise can cause."], "structure_from_the_learned_potential": {"cubic_cell_side_angstrom": 11.397, "positions_angstrom": {"Ge": [[10.79, 10.567, 1.139], [2.85, 6.379, 4.608], [5.235, 4.918, 2.914]], "Hf": [[2.71, 5.679, 1.236], [9.691, 1.911, 10.369], [6.18, 2.672, 0.089], [7.16, 9.445, 6.275], [6.694, 10.979, 2.754]], "Nb": [[4.028, 0.735, 1.333], [7.696, 6.47, 5.021], [10.818, 3.873, 2.044], [8.765, 3.653, 7.15], [9.978, 10.01, 9.803], [1.579, 1.519, 3.858], [7.61, 3.029, 3.631], [4.028, 4.727, 9.373], [9.538, 7.194, 0.727]], "O": [[2.134, 11.117, 9.944], [1.438, 1.331, 7.664], [9.695, 9.396, 0.28], [7.765, 7.305, 1.195], [10.931, 6.978, 7.449], [10.673, 0.277, 11.232], [3.121, 8.89, 9.126], [2.829, 3.2, 9.173], [4.32, 4.314, 7.366], [6.636, 7.938, 4.88], [4.393, 5.608, 4.501], [9.269, 2.425, 8.421], [10.721, 10.632, 2.842], [1.383, 5.507, 5.131], [8.867, 5.239, 8.405], [5.92, 9.371, 1.721], [9.2, 7.314, 4.127], [4.493, 6.485, 8.756], [9.111, 9.74, 5.536], [2.798, 7.888, 5.502], [8.104, 2.698, 11.164], [5.709, 8.72, 7.481], [8.911, 9.059, 8.647], [9.687, 7.155, 10.241], [8.108, 7.491, 6.857], [1.073, 11.396, 4.761], [1.007, 4.778, 1.546], [3.664, 4.335, 2.324], [6.274, 3.598, 2.037], [3.569, 10.536, 0.497], [5.016, 6.373, 1.686], [2.254, 1.042, 2.222], [5.906, 1.604, 9.739], [3.564, 10.67, 5.705], [9.638, 5.236, 5.869], [2.5, 9.599, 3.286], [4.771, 0.52, 3.183], [5.667, 10.113, 9.778], [7.015, 5.062, 6.225], [2.275, 6.881, 2.982], [9.154, 3.921, 3.06], [9.941, 5.477, 1.108], [0.035, 2.925, 9.81], [5.153, 1.647, 6.621], [0.313, 2.873, 3.532], [1.262, 9.816, 6.998], [3.127, 1.911, 4.793], [6.875, 5.403, 3.641], [11.094, 3.496, 6.893], [7.788, 1.315, 3.045], [8.338, 2.835, 5.432], [5.459, 4.262, 10.4], [10.663, 0.071, 8.688], [0.385, 8.704, 4.337], [1.954, 7.742, 0.701], [6.991, 3.145, 7.781], [4.05, 2.216, 0.358], [5.798, 3.076, 4.565], [1.045, 9.924, 0.962], [4.225, 8.238, 11.187], [2.92, 5.434, 10.699], [1.304, 5.012, 7.928], [0.359, 9.369, 9.698], [10.531, 2.623, 0.846], [8.452, 0.076, 10.056], [7.094, 11.105, 7.434], [10.778, 7.973, 2.097], [6.464, 7.654, 10.313], [8.288, 9.766, 2.939], [6.267, 10.825, 4.851], [6.032, 0.714, 1.064]], "Ta": [[2.515, 9.328, 10.872], [9.282, 7.043, 8.297], [5.889, 7.806, 0.751], [6.741, 0.072, 9.213], [1.091, 11.039, 8.426], [4.664, 0.651, 5.158], [9.744, 9.137, 3.93], [0.074, 5.347, 6.477], [1.265, 8.51, 2.405], [4.998, 8.261, 9.133], [1.974, 9.603, 5.235], [5.737, 3.587, 6.481], [1.13, 3.118, 8.396]]}}, "structure_relaxed_by_dft": {"cubic_cell_side_angstrom": 11.241, "positions_angstrom": {"Ge": [[10.682, 10.476, 1.206], [2.855, 6.318, 4.668], [5.156, 4.649, 2.882]], "Hf": [[2.793, 5.587, 1.115], [9.651, 1.786, 10.124], [6.178, 2.592, 0.087], [7.14, 9.448, 6.232], [6.609, 10.79, 2.722]], "Nb": [[3.923, 0.702, 1.338], [7.344, 6.624, 4.774], [10.719, 3.845, 1.895], [8.059, 3.768, 7.253], [9.817, 9.718, 9.726], [1.503, 1.546, 3.918], [7.525, 3.024, 3.571], [4.271, 4.564, 9.162], [9.418, 7.167, 0.727]], "O": [[2.092, 10.944, 9.987], [1.79, 0.974, 7.546], [9.501, 9.336, 0.42], [7.661, 7.175, 1.217], [10.643, 6.723, 7.306], [10.618, 0.204, 11.036], [3.021, 8.807, 8.943], [3.155, 2.978, 9.025], [3.692, 4.397, 7.003], [6.366, 8.13, 4.688], [4.342, 5.408, 4.597], [8.78, 2.483, 8.31], [10.576, 10.627, 2.904], [1.321, 5.624, 5.15], [8.333, 5.351, 8.436], [5.811, 9.169, 1.727], [9.058, 7.213, 4.16], [4.595, 6.341, 8.504], [9.083, 9.722, 5.508], [2.965, 7.835, 5.503], [8.098, 2.546, 11.028], [5.659, 8.679, 7.357], [8.672, 9.06, 8.364], [9.545, 7.429, 10.053], [7.974, 7.463, 6.589], [1.078, 11.238, 4.833], [1.026, 4.786, 1.473], [3.569, 4.171, 2.295], [6.317, 3.502, 1.934], [3.54, 10.265, 0.62], [4.905, 6.188, 1.622], [2.196, 1.005, 2.29], [5.842, 1.633, 9.528], [3.572, 10.587, 5.807], [9.614, 4.525, 6.251], [2.553, 9.453, 3.297], [4.707, 0.531, 3.169], [5.48, 10.001, 9.672], [6.698, 5.276, 6.023], [2.396, 6.743, 2.983], [9.078, 3.876, 3.048], [9.8, 5.419, 0.943], [0.175, 2.459, 9.32], [5.107, 1.957, 6.377], [0.27, 2.87, 3.397], [1.17, 9.432, 6.934], [3.106, 1.933, 4.73], [6.752, 5.448, 3.411], [0.79, 3.127, 6.306], [7.704, 1.29, 3.064], [7.682, 2.909, 5.505], [5.609, 4.29, 10.398], [10.571, 11.143, 8.545], [0.442, 8.563, 4.308], [1.88, 7.531, 0.7], [6.157, 3.752, 7.805], [4.012, 2.155, 0.329], [5.521, 3.296, 4.196], [1.046, 9.732, 1.051], [4.118, 7.997, 10.984], [3.083, 5.23, 10.442], [1.023, 4.777, 8.171], [0.392, 9.105, 9.687], [10.549, 2.629, 0.625], [8.38, 11.233, 9.937], [6.897, 11.129, 7.315], [10.624, 7.854, 2.139], [6.418, 7.594, 10.13], [8.214, 9.609, 2.891], [6.25, 10.777, 4.806], [5.963, 0.628, 1.036]], "Ta": [[2.445, 9.151, 10.769], [9.041, 7.037, 8.115], [5.797, 7.635, 0.72], [6.64, 0.063, 9.13], [1.163, 10.673, 8.378], [4.645, 0.697, 5.122], [9.678, 9.043, 3.924], [0.196, 4.961, 6.512], [1.325, 8.321, 2.466], [4.904, 8.15, 8.961], [2.03, 9.509, 5.254], [5.213, 3.939, 6.093], [1.507, 2.83, 8.137]]}}, "run_times": ["melt and quench on the learned potential PET-MAD-S 1.6 (with VASP's single points, to correct its pressure), 6 runs (97 to 101 atoms): 11,415 to 12,175 s each on 4 vCPUs (AMD EPYC).", "r²SCAN+rVV10 relaxation in VASP, 6 runs (97 to 101 atoms): 1,094 to 3,963 s each on 16 vCPUs (AMD EPYC, Intel Xeon).", "r²SCAN response to a field in VASP, 4 runs (97 to 101 atoms): 2,271 to 6,665 s each on 16 vCPUs (AMD EPYC).", "r²SCAN+rVV10 force constants in VASP, 4 runs (97 to 101 atoms): 995 to 1,777 s each on 16 vCPUs (AMD EPYC).", "r²SCAN+rVV10 elastic constants in VASP, 3 runs (97 to 101 atoms): 1,827 to 2,662 s each on 16 vCPUs (AMD EPYC, Intel Xeon).", "HSE06 levels in VASP, 4 runs (97 to 101 atoms): 282 to 390 s each on 16 vCPUs (AMD EPYC, Intel Xeon).", "r²SCAN optical spectrum in VASP, 4 runs (97 to 101 atoms): 1,076 to 1,115 s each on 16 vCPUs (AMD EPYC).", "r²SCAN+rVV10 elastic constants in VASP, with no result, 3 runs: 2,156 to 2,669 s each on 16 vCPUs (AMD EPYC)."]}